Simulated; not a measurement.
{"formula": "ErPdBi", "space_group": "F-43m", "property": "relaxed structure and ground state", "method": {"name": "optB88-vdW", "program": "VASP 6.6.1", "in_general": "The crystal is relaxed with density functional theory in VASP, a plane-wave PAW code, using optB88-vdW, a nonlocal van der Waals functional, with spin. DFT starts from a learned potential's guess (PET-MAD or PET-OMat) where that lies near the starting structure, and from the starting structure too where the guess goes far. A few collinear magnetic orders are tried wherever a moment survives, and the relaxation keeps the starting symmetry unless such an order lowers it. All this is at 0 K, for perfectly ordered crystals, without zero-point energy, spin–orbit coupling or a Hubbard U. VASP gives the energies, forces and stresses, and our own optimiser moves the atoms and the cell, with the stress corrected for the finite cutoff.", "caveats": ["Holding 4f in the core can leave false steps in formation energy against La and Lu, which keep it in the valence. We haven't measured them in optB88-vdW. A frozen 4f shell overstates the lanthanides' contraction. In our r²SCAN tests against measured cells, insulators' volumes were typically 2% too large with Pr or Nd and 1 to 2% too small with Dy to Tm, against 0.5% too large with Y, La or Lu.", "Our PAW files hold the 4f electrons of Er in the core, as those of a trivalent ion, so its 4f moments and levels are left out unless a method treats that shell by name."]}, "notes": ["Er is calculated as trivalent, with its 4f electrons held in the core, so their moment and levels are left out.", "Holding 4f in the core can leave false steps in formation energy against La and Lu, which keep it in the valence. We haven't measured them in optB88-vdW. A frozen 4f shell overstates the lanthanides' contraction. In our r²SCAN tests against measured cells, insulators' volumes were typically 2% too large with Pr or Nd and 1 to 2% too small with Dy to Tm, against 0.5% too large with Y, La or Lu."], "structure": {"cell": {"a": 6.673}, "sites": [["Er", "4a", 0, 0, 0], ["Pd", "4c", 0.25, 0.25, 0.25], ["Bi", "4b", 0.5, 0.5, 0.5]], "relaxed_in": "optB88-vdW", "starting_structure": "a calculated one from the Materials Project", "before_relaxation": {"space_group": "F-43m", "cell": {"a": 6.642}, "sites": [["Er", "4a", 0, 0, 0], ["Pd", "4c", 0.25, 0.25, 0.25], ["Bi", "4b", 0.5, 0.5, 0.5]]}}, "values": {"volume_Å3_per_atom": 24.76, "density_g_per_cm3": 10.79, "formation_energy_eV_per_atom": -0.938, "band_gap_eV": 0.0, "magnetic_order_without_4f_moments": "none"}, "notes_on_the_results": {"notes": ["Relaxed ErPdBi: space group F-43m, 3 atoms in the primitive cell, 24.76 Å³ per atom, 10.79 g/cm³", "Neighbours: Er has 4 Pd at 2.89 Å and 6 Bi at 3.34 Å. Pd has 4 Er at 2.89 Å and 4 Bi at 2.89 Å. Bi has 4 Pd at 2.89 Å and 6 Er at 3.34 Å.", "Formation energy: −0.938 eV per atom, from hcp Er (space group P6_3/mmc), fcc Pd (space group Fm-3m, ferromagnetic in optB88-vdW, unlike the real metal) and rhombohedral Bi (space group R-3m).", "Magnetism: no moments. No lower state came from starting with parallel spins. Er's 4f moment is left out, since its 4f electrons are held in the core.", "Band gap (optB88-vdW): none, or under 0.05 eV, as the valence and conduction bands touch or nearly do. The density of states at the Fermi level, averaged over about 0.1 eV, is 0.02 per eV per atom."]}, "run_times": {"this_calculation": ["The learned potential PET-OMat, first guess at the structure, which DFT may not use (3 atoms): 15 s on 4 vCPUs (AMD EPYC).", "VASP, optB88-vdW single point, 3 runs (3 atoms, light settings): from 20 s (7×7×7 k-mesh) to 43 s (7×7×7 k-mesh, spin-polarised) on 16 vCPUs (AMD EPYC), summing to 88 s.", "The learned potential PET-OMat, finite-difference Hessian to precondition DFT's relaxation, 2 runs (3 atoms): 10 s each on 4 vCPUs (AMD EPYC).", "VASP, optB88-vdW relaxation, 2 runs (3 atoms, 3 steps): 64 s (7×7×7 k-mesh) and 71 s (11×11×11 k-mesh) on 16 vCPUs (AMD EPYC).", "VASP, optB88-vdW single point with band energies (3 atoms, 9×9×9 k-mesh, bands at 243 k-points): 54 s on 16 vCPUs (AMD EPYC).", "Together these used 76 vCPU-minutes."]}}